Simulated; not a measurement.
{"formula": "NdGaO3", "space_group": "Pnma", "property": "dielectric response", "method": {"name": "r²SCAN perturbation theory, at 0 K", "program": "our DFT code", "known_error": "In our tests against measurements, in r²SCAN, electronic permittivities of main-group and closed-shell compounds were typically 4% too high (65 crystals), and static ones from 20 to 40 were 16% off (20, mostly measured at room temperature); in oxides with 4f in the core, three electronic ones were within 7% and four static ones under 30 were 1 to 22% off."}, "notes": ["The indices and the reflectance, at normal incidence, hold well below the gap and above the vibrations, and the polarisability is by Clausius and Mossotti's relation. A single permittivity is a mean over directions, and the single index and the reflectance follow from the mean electronic permittivity. The principal indices are listed lowest first, and the birefringence is their spread.", "Tensors have x along a and y in the plane of a and b, and a Born tensor is that of the atom at its site's listed position, with a row for each direction of the field. An element's sites are numbered in the structure's order.", "The listed frequencies are harmonic, at Γ and transverse, with each degenerate set given once. Stability away from Γ wasn't calculated.", "The remaining notes are on the crystal's structure and ground state.", "Nd is calculated as trivalent, with its 4f electrons held in the core, so their moment and levels are left out. Its PAW file is pslibrary's, regenerated with an added f projector that was set by agreement with VASP.", "The gap in r²SCAN is usually too narrow, but the 4f levels that are left out, above all Pr's and Tb's, can really lie inside a wide gap, and make the real one narrower still."], "caution": "The crystal's structure or ground state is in some doubt; see the notes after the results.", "structure": {"cell": {"a": 5.516, "b": 7.721, "c": 5.433}, "sites": [["Nd", "4c", 0.0445, 0.25, 0.4893], ["Ga", "4a", 0, 0, 0], ["O", "4c", 0.4823, 0.25, 0.5802], ["O", "8d", 0.2117, 0.543, 0.7126]], "relaxed_in": "r²SCAN", "starting_structure": "a measured one from the Crystallography Open Database"}, "values": {"static_permittivity": 20.2, "electronic_permittivity": 4.46, "ionic_permittivity": 15.8, "refractive_index": 2.11, "principal_refractive_indices": [2.093, 2.111, 2.131], "birefringence": 0.039, "reflectance_below_the_gap": 0.128, "electronic_polarisability_Å3_per_formula_unit": 7.4, "static_permittivity_tensor": [[20.5, 0, 0], [0, 19.5, 0], [0, 0, 20.7]], "electronic_permittivity_tensor": [[4.46, 0, 0], [0, 4.38, 0], [0, 0, 4.54]], "born_charges_e": [{"site": "Nd", "mean": 4.06, "tensor": [[4.06, 0, 0.05], [0, 3.88, 0], [0.24, 0, 4.25]]}, {"site": "Ga", "mean": 3.34, "tensor": [[3.33, -0.1, 0.12], [-0.01, 3.36, 0.12], [0.07, 0.03, 3.33]]}, {"site": "O1", "mean": -2.47, "tensor": [[-2.21, 0, -0.22], [0, -2.66, 0], [-0.28, 0, -2.53]]}, {"site": "O2", "mean": -2.46, "tensor": [[-2.59, 0.07, 0.17], [0.11, -2.29, -0.08], [0.14, -0.11, -2.52]]}], "infrared_active_frequencies_cm-1": [119, 120, 166, 177, 179, 180, 240, 254, 272, 281, 286, 294, 294, 305, 320, 347, 353, 381, 434, 460, 534, 551, 565, 578, 597], "permittivity_that_each_adds": [0.06, 0.17, 0.14, 1.44, 1.11, 1.43, 0.5, 0.76, 1.71, 1.8, 1.7, 0.6, 1.45, 0.32, 0.24, 1.07, 0.06, 0.9, 0.06, 0.0, 0.05, 0.01, 0.07, 0.08, 0.04], "other_optical_frequencies_cm-1": [94, 98, 112, 147, 150, 156, 170, 172, 195, 204, 231, 235, 269, 298, 298, 337, 344, 355, 362, 371, 398, 399, 404, 454, 463, 475, 524, 544, 573, 622, 669, 695], "highest_polar_longitudinal_frequency_cm-1": 649}, "measured": ["Measured: electronic permittivity 4.08 (along b, 295 K, infrared generalized ellipsometry).", "Measured: electronic permittivity 4.3 (along a, 295 K, infrared generalized ellipsometry).", "Measured: electronic permittivity 4.22 (along b, polarized infrared reflectance).", "Measured: static permittivity 22 (orthorhombic perovskite).", "Measured: static permittivity 22 (at microwave frequency).", "Measured: static permittivity 23."], "ground_state": {"method": "r²SCAN", "program": "our DFT code", "energy_above_hull_meV_per_atom": 0, "magnetic_order_without_4f_moments": "none"}, "notes_on_the_results": {"notes": ["Of the 15.8 that the ions add to the mean permittivity, 1.80 comes from the vibration at 281 cm⁻¹ (kinetic energy 62% O and 34% Ga), 1.71 from that at 272 cm⁻¹ (62% Ga and 38% O) and 1.70 from that at 286 cm⁻¹ (66% O and 28% Ga). The lowest vibration that adds 0.1 or more is at 120 cm⁻¹ (76% Nd and 21% Ga), and adds 0.17. The polar vibrations' mean frequency, weighted by what each adds and taken over inverse squares, is 239 cm⁻¹.", "The lowest optical vibration's kinetic energy is 89% Nd, and the highest one's 100% O.", "The structure's symmetry forbids piezoelectricity.", "The remaining notes are on the crystal's structure and ground state.", "Learned potentials relaxed some other structures of this formula and put them higher, and DFT didn't calculate them, so one may still be lower."]}, "run_times": {"this_property": ["Our DFT code, r²SCAN DFPT Γ-point phonons, permittivity and Born charges with their ground state (20 atoms, 36 k-points, 144-point k-mesh for the field's response in a reduced basis): 14 min on 4 vCPUs (Intel Xeon 6975P-C)."]}}